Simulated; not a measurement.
{"formula": "Gd3NbO7", "space_group": "Pnma", "property": "infrared spectrum", "method": {"name": "r²SCAN, from the harmonic vibrations at Γ and the Born charges, with those charges from Berry phases, and with the electronic permittivity in HSE06", "program": "dft", "known_error": "In our tests of r²SCAN on 200 measured infrared and Raman lines of 41 crystals, half of the frequencies were within 1.6% and nine in ten within 7%, soft ones worst, but no intensity was compared with a measurement; none of those tests was on a magnet."}, "notes": ["By symmetry, the optical modes are 18Ag + 15B1g + 18B2g + 15B3g, seen in Raman spectra alone; 17B1u + 14B2u + 17B3u, seen in infrared spectra alone; and 15Au, seen in neither.", "Only a few kinds of bond are examined in naming a mode's motion, so it may also stretch others.", "The lines are at their harmonic, transverse frequencies. Stability away from Γ wasn't calculated. Intensities are areas, averaged over directions and for a mole of the formula as it's written. A relative one has the largest as 100, and is null where symmetry forbids the line. Brackets give the direction of the field that is absorbed. Only the main shares of the kinetic energy are given.", "The remaining notes are on the crystal's structure and ground state.", "In a wide-gap oxide of Ti, V, Nb, Ta, Mo or W, the gap in r²SCAN is typically 0 to 15% below the measured edge of absorption, by our tests.", "r²SCAN can choose the wrong magnetic order, or give one to a crystal that really has none."], "caution": "Some of these results are doubtful; see the notes after them.", "structure": {"cell": {"a": 7.479, "b": 10.679, "c": 7.543}, "sites": [["Gd", "4c", 0.0138, 0.25, 0.2066], ["Gd", "8d", 0.2495, 0.5227, 0.0399], ["Nb", "4c", 0.0037, 0.25, 0.7471], ["O", "4c", 0.2479, 0.25, 0.6652], ["O", "8d", 0.0376, 0.126, 0.9521], ["O", "8d", 0.0431, 0.6121, 0.4087], ["O", "8d", 0.2428, 0.6169, 0.7706]], "relaxed_in": "r²SCAN", "starting_structure": "a calculated one from the Materials Project"}, "values": {"infrared_active_lines": 48, "strongest_line_cm-1": 236, "its_intensity_km_per_mol": 2430, "total_intensity_km_per_mol": 13349, "highest_polar_longitudinal_frequency_cm-1": 874, "lines": [{"frequency_cm-1": 27, "symmetry": "Au", "relative_intensity": null, "raman_active": false, "kinetic_energy": "O 52%, Gd 48%"}, {"frequency_cm-1": 74, "symmetry": "B3g", "relative_intensity": null, "raman_active": true, "kinetic_energy": "Gd 70%, O 25%"}, {"frequency_cm-1": 78, "symmetry": "Au", "relative_intensity": null, "raman_active": false, "kinetic_energy": "Gd 88%"}, {"frequency_cm-1": 80, "symmetry": "B2u (∥ b)", "relative_intensity": 2, "raman_active": false, "kinetic_energy": "Gd 78%"}, {"frequency_cm-1": 82, "symmetry": "Ag", "relative_intensity": null, "raman_active": true, "kinetic_energy": "Gd 95%"}, {"frequency_cm-1": 84, "symmetry": "B1g", "relative_intensity": null, "raman_active": true, "kinetic_energy": "Gd 82%, O 18%"}, {"frequency_cm-1": 89, "symmetry": "B3u (∥ a)", "relative_intensity": 0, "raman_active": false, "kinetic_energy": "Gd 77%, Nb 19%"}, {"frequency_cm-1": 90, "symmetry": "Ag", "relative_intensity": null, "raman_active": true, "kinetic_energy": "Gd 88%"}, {"frequency_cm-1": 91, "symmetry": "B2g", "relative_intensity": null, "raman_active": true, "kinetic_energy": "Gd 74%, Nb 18%"}, {"frequency_cm-1": 92, "symmetry": "B1u (∥ c)", "relative_intensity": 0, "raman_active": false, "kinetic_energy": "Gd 93%"}, {"frequency_cm-1": 93, "symmetry": "B1g", "relative_intensity": null, "raman_active": true, "kinetic_energy": "Gd 63%, O 36%"}, {"frequency_cm-1": 93, "symmetry": "B1u (∥ c)", "relative_intensity": 0, "raman_active": false, "kinetic_energy": "Gd 96%"}, {"frequency_cm-1": 95, "symmetry": "B2u (∥ b)", "relative_intensity": 0, "raman_active": false, "kinetic_energy": "Gd 88%"}, {"frequency_cm-1": 98, "symmetry": "Au", "relative_intensity": null, "raman_active": false, "kinetic_energy": "Gd 94%"}, {"frequency_cm-1": 100, "symmetry": "Ag", "relative_intensity": null, "raman_active": true, "kinetic_energy": "Gd 78%"}, {"frequency_cm-1": 100, "symmetry": "B2g", "relative_intensity": null, "raman_active": true, "kinetic_energy": "Gd 95%"}, {"frequency_cm-1": 106, "symmetry": "B3u (∥ a)", "relative_intensity": 0, "raman_active": false, "kinetic_energy": "Gd 80%, Nb 17%"}, {"frequency_cm-1": 109, "symmetry": "B3g", "relative_intensity": null, "raman_active": true, "kinetic_energy": "Gd 62%, O 21%, Nb 18%"}, {"frequency_cm-1": 111, "symmetry": "Ag", "relative_intensity": null, "raman_active": true, "kinetic_energy": "Gd 67%, Nb 30%"}, {"frequency_cm-1": 116, "symmetry": "Ag", "relative_intensity": null, "raman_active": true, "kinetic_energy": "Nb 71%, Gd 23%"}, {"frequency_cm-1": 120, "symmetry": "B2g", "relative_intensity": null, "raman_active": true, "kinetic_energy": "Gd 88%"}, {"frequency_cm-1": 122, "symmetry": "B1g", "relative_intensity": null, "raman_active": true, "kinetic_energy": "Gd 88%"}, {"frequency_cm-1": 126, "symmetry": "B3g", "relative_intensity": null, "raman_active": true, "kinetic_energy": "Gd 53%, O 47%"}, {"frequency_cm-1": 127, "symmetry": "B1u (∥ c)", "relative_intensity": 1, "raman_active": false, "kinetic_energy": "Gd 89%"}, {"frequency_cm-1": 128, "symmetry": "Au", "relative_intensity": null, "raman_active": false, "kinetic_energy": "Gd 67%, O 32%"}, {"frequency_cm-1": 130, "symmetry": "Ag", "relative_intensity": null, "raman_active": true, "kinetic_energy": "Gd 97%"}, {"frequency_cm-1": 130, "symmetry": "B3g", "relative_intensity": null, "raman_active": true, "kinetic_energy": "Gd 94%"}, {"frequency_cm-1": 131, "symmetry": "B3u (∥ a)", "relative_intensity": 4, "raman_active": false, "kinetic_energy": "Nb 47%, Gd 41%"}, {"frequency_cm-1": 140, "symmetry": "B2u (∥ b)", "relative_intensity": 13, "raman_active": false, "kinetic_energy": "O 66%, Gd 32%"}, {"frequency_cm-1": 146, "symmetry": "B3u (∥ a)", "relative_intensity": 2, "raman_active": false, "kinetic_energy": "Gd 46%, O 34%, Nb 20%"}, {"frequency_cm-1": 149, "symmetry": "B1g", "relative_intensity": null, "raman_active": true, "kinetic_energy": "Gd 75%, O 25%"}, {"frequency_cm-1": 151, "symmetry": "Au", "relative_intensity": null, "raman_active": false, "kinetic_energy": "Gd 78%, O 20%"}, {"frequency_cm-1": 153, "symmetry": "B2g", "relative_intensity": null, "raman_active": true, "kinetic_energy": "O 45%, Gd 31%, Nb 23%"}, {"frequency_cm-1": 159, "symmetry": "B1u (∥ c)", "relative_intensity": 16, "raman_active": false, "kinetic_energy": "Gd 64%, O 27%"}, {"frequency_cm-1": 160, "symmetry": "B1g", "relative_intensity": null, "raman_active": true, "kinetic_energy": "Gd 72%, O 18%"}, {"frequency_cm-1": 162, "symmetry": "Ag", "relative_intensity": null, "raman_active": true, "kinetic_energy": "O 64%, Gd 24%"}, {"frequency_cm-1": 168, "symmetry": "B2g", "relative_intensity": null, "raman_active": true, "kinetic_energy": "Gd 94%"}, {"frequency_cm-1": 170, "symmetry": "B3u (∥ a)", "relative_intensity": 0, "raman_active": false, "kinetic_energy": "Gd 95%"}, {"frequency_cm-1": 177, "symmetry": "B1u (∥ c)", "relative_intensity": 15, "raman_active": false, "kinetic_energy": "Gd 60%, O 29%"}, {"frequency_cm-1": 177, "symmetry": "B3g", "relative_intensity": null, "raman_active": true, "kinetic_energy": "Gd 84%, O 15%"}, {"frequency_cm-1": 179, "symmetry": "B1g", "relative_intensity": null, "raman_active": true, "kinetic_energy": "Nb 50%, O 40%"}, {"frequency_cm-1": 180, "symmetry": "B2u (∥ b)", "relative_intensity": 24, "raman_active": false, "kinetic_energy": "O 51%, Gd 37%"}, {"frequency_cm-1": 187, "symmetry": "B3u (∥ a)", "relative_intensity": 0, "raman_active": false, "kinetic_energy": "Gd 58%, O 22%, Nb 20%"}, {"frequency_cm-1": 196, "symmetry": "Au", "relative_intensity": null, "raman_active": false, "kinetic_energy": "O 61%, Nb 30%"}, {"frequency_cm-1": 197, "symmetry": "B2g", "relative_intensity": null, "raman_active": true, "kinetic_energy": "Gd 59%, O 33%"}, {"frequency_cm-1": 211, "symmetry": "B1u (∥ c)", "relative_intensity": 1, "raman_active": false, "kinetic_energy": "O 71%, Nb 24%"}, {"frequency_cm-1": 220, "symmetry": "B3g", "relative_intensity": null, "raman_active": true, "kinetic_energy": "O 92%"}, {"frequency_cm-1": 221, "symmetry": "Au", "relative_intensity": null, "raman_active": false, "kinetic_energy": "O 67%, Nb 27%"}, {"frequency_cm-1": 225, "symmetry": "B2u (∥ b)", "relative_intensity": 2, "raman_active": false, "kinetic_energy": "Gd 67%, O 30%"}, {"frequency_cm-1": 236, "symmetry": "B3u (∥ a)", "relative_intensity": 100, "raman_active": false, "kinetic_energy": "O 68%, Nb 19%"}, {"frequency_cm-1": 236, "symmetry": "B2g", "relative_intensity": null, "raman_active": true, "kinetic_energy": "O 48%, Gd 38%"}, {"frequency_cm-1": 238, "symmetry": "B3g", "relative_intensity": null, "raman_active": true, "kinetic_energy": "Nb 44%, O 38%, Gd 18%"}, {"frequency_cm-1": 256, "symmetry": "B2u (∥ b)", "relative_intensity": 0, "raman_active": false, "kinetic_energy": "O 98%"}, {"frequency_cm-1": 257, "symmetry": "Ag", "relative_intensity": null, "raman_active": true, "kinetic_energy": "O 71%, Nb 19%"}, {"frequency_cm-1": 258, "symmetry": "Au", "relative_intensity": null, "raman_active": false, "kinetic_energy": "O 92%"}, {"frequency_cm-1": 263, "symmetry": "B3g", "relative_intensity": null, "raman_active": true, "kinetic_energy": "O 95%"}, {"frequency_cm-1": 267, "symmetry": "B3u (∥ a)", "relative_intensity": 11, "raman_active": false, "kinetic_energy": "O 89%"}, {"frequency_cm-1": 271, "symmetry": "B2u (∥ b)", "relative_intensity": 51, "raman_active": false, "kinetic_energy": "O 90%"}, {"frequency_cm-1": 274, "symmetry": "Ag", "relative_intensity": null, "raman_active": true, "kinetic_energy": "O 94%"}, {"frequency_cm-1": 277, "symmetry": "B1u (∥ c)", "relative_intensity": 15, "raman_active": false, "kinetic_energy": "Nb 48%, O 42%"}, {"frequency_cm-1": 279, "symmetry": "B2g", "relative_intensity": null, "raman_active": true, "kinetic_energy": "Nb 50%, O 44%"}, {"frequency_cm-1": 286, "symmetry": "B1g", "relative_intensity": null, "raman_active": true, "kinetic_energy": "O 87%"}, {"frequency_cm-1": 287, "symmetry": "B2u (∥ b)", "relative_intensity": 23, "raman_active": false, "kinetic_energy": "O 95%"}, {"frequency_cm-1": 294, "symmetry": "Au", "relative_intensity": null, "raman_active": false, "kinetic_energy": "O 81%, Nb 16%"}, {"frequency_cm-1": 298, "symmetry": "B1g", "relative_intensity": null, "raman_active": true, "kinetic_energy": "O 98%"}, {"frequency_cm-1": 302, "symmetry": "Ag", "relative_intensity": null, "raman_active": true, "kinetic_energy": "O 74%, Nb 21%"}, {"frequency_cm-1": 307, "symmetry": "B3u (∥ a)", "relative_intensity": 2, "raman_active": false, "kinetic_energy": "O 84%"}, {"frequency_cm-1": 307, "symmetry": "B3g", "relative_intensity": null, "raman_active": true, "kinetic_energy": "O 95%"}, {"frequency_cm-1": 309, "symmetry": "B3u (∥ a)", "relative_intensity": 14, "raman_active": false, "kinetic_energy": "O 87%"}, {"frequency_cm-1": 313, "symmetry": "B1g", "relative_intensity": null, "raman_active": true, "kinetic_energy": "O 100%"}, {"frequency_cm-1": 317, "symmetry": "B3g", "relative_intensity": null, "raman_active": true, "kinetic_energy": "O 98%"}, {"frequency_cm-1": 319, "symmetry": "Ag", "relative_intensity": null, "raman_active": true, "kinetic_energy": "O 89%"}, {"frequency_cm-1": 321, "symmetry": "B1u (∥ c)", "relative_intensity": 13, "raman_active": false, "kinetic_energy": "O 93%"}, {"frequency_cm-1": 329, "symmetry": "B2u (∥ b)", "relative_intensity": 2, "raman_active": false, "kinetic_energy": "O 87%"}, {"frequency_cm-1": 333, "symmetry": "Au", "relative_intensity": null, "raman_active": false, "kinetic_energy": "O 97%"}, {"frequency_cm-1": 333, "symmetry": "B1g", "relative_intensity": null, "raman_active": true, "kinetic_energy": "O 94%"}, {"frequency_cm-1": 337, "symmetry": "B2u (∥ b)", "relative_intensity": 13, "raman_active": false, "kinetic_energy": "O 78%, Nb 15%"}, {"frequency_cm-1": 344, "symmetry": "B2g", "relative_intensity": null, "raman_active": true, "kinetic_energy": "O 95%"}, {"frequency_cm-1": 345, "symmetry": "B1u (∥ c)", "relative_intensity": 0, "raman_active": false, "kinetic_energy": "O 98%"}, {"frequency_cm-1": 347, "symmetry": "B1g", "relative_intensity": null, "raman_active": true, "kinetic_energy": "O 99%"}, {"frequency_cm-1": 351, "symmetry": "Au", "relative_intensity": null, "raman_active": false, "kinetic_energy": "O 98%"}, {"frequency_cm-1": 359, "symmetry": "B2g", "relative_intensity": null, "raman_active": true, "kinetic_energy": "O 90%"}, {"frequency_cm-1": 365, "symmetry": "B2u (∥ b)", "relative_intensity": 8, "raman_active": false, "kinetic_energy": "O 83%"}, {"frequency_cm-1": 367, "symmetry": "B1u (∥ c)", "relative_intensity": 77, "raman_active": false, "kinetic_energy": "O 75%, Nb 22%"}, {"frequency_cm-1": 374, "symmetry": "Ag", "relative_intensity": null, "raman_active": true, "kinetic_energy": "O 97%"}, {"frequency_cm-1": 375, "symmetry": "B3g", "relative_intensity": null, "raman_active": true, "kinetic_energy": "O 84%"}, {"frequency_cm-1": 378, "symmetry": "Au", "relative_intensity": null, "raman_active": false, "kinetic_energy": "O 98%"}, {"frequency_cm-1": 388, "symmetry": "B2g", "relative_intensity": null, "raman_active": true, "kinetic_energy": "O 98%"}, {"frequency_cm-1": 392, "symmetry": "B1g", "relative_intensity": null, "raman_active": true, "kinetic_energy": "O 96%"}, {"frequency_cm-1": 397, "symmetry": "B1u (∥ c)", "relative_intensity": 5, "raman_active": false, "kinetic_energy": "O 97%"}, {"frequency_cm-1": 399, "symmetry": "B2g", "relative_intensity": null, "raman_active": true, "kinetic_energy": "O 87%"}, {"frequency_cm-1": 408, "symmetry": "B3u (∥ a)", "relative_intensity": 0, "raman_active": false, "kinetic_energy": "O 99%"}, {"frequency_cm-1": 414, "symmetry": "B2g", "relative_intensity": null, "raman_active": true, "kinetic_energy": "O 81%, Nb 18%"}, {"frequency_cm-1": 415, "symmetry": "Ag", "relative_intensity": null, "raman_active": true, "kinetic_energy": "O 96%"}, {"frequency_cm-1": 417, "symmetry": "B3g", "relative_intensity": null, "raman_active": true, "kinetic_energy": "O 100%"}, {"frequency_cm-1": 440, "symmetry": "B3u (∥ a)", "relative_intensity": 0, "raman_active": false, "kinetic_energy": "O 98%"}, {"frequency_cm-1": 441, "symmetry": "B1u (∥ c)", "relative_intensity": 2, "raman_active": false, "kinetic_energy": "O 83%, Nb 16%"}, {"frequency_cm-1": 445, "symmetry": "B1g", "relative_intensity": null, "raman_active": true, "kinetic_energy": "O 96%"}, {"frequency_cm-1": 448, "symmetry": "B2u (∥ b)", "relative_intensity": 7, "raman_active": false, "kinetic_energy": "O 100%"}, {"frequency_cm-1": 450, "symmetry": "B1u (∥ c)", "relative_intensity": 4, "raman_active": false, "kinetic_energy": "O 78%, Nb 20%"}, {"frequency_cm-1": 450, "symmetry": "Ag", "relative_intensity": null, "raman_active": true, "kinetic_energy": "O 100%"}, {"frequency_cm-1": 458, "symmetry": "B3g", "relative_intensity": null, "raman_active": true, "kinetic_energy": "O 100%"}, {"frequency_cm-1": 459, "symmetry": "Au", "relative_intensity": null, "raman_active": false, "kinetic_energy": "O 99%"}, {"frequency_cm-1": 472, "symmetry": "B2g", "relative_intensity": null, "raman_active": true, "kinetic_energy": "O 75%, Nb 23%"}, {"frequency_cm-1": 478, "symmetry": "B3u (∥ a)", "relative_intensity": 21, "raman_active": false, "kinetic_energy": "O 92%", "motion": "stretches Nb–O"}, {"frequency_cm-1": 488, "symmetry": "Au", "relative_intensity": null, "raman_active": false, "kinetic_energy": "O 95%", "motion": "stretches Nb–O"}, {"frequency_cm-1": 511, "symmetry": "B1u (∥ c)", "relative_intensity": 0, "raman_active": false, "kinetic_energy": "O 94%"}, {"frequency_cm-1": 514, "symmetry": "B2g", "relative_intensity": null, "raman_active": true, "kinetic_energy": "O 96%"}, {"frequency_cm-1": 527, "symmetry": "Ag", "relative_intensity": null, "raman_active": true, "kinetic_energy": "O 96%"}, {"frequency_cm-1": 528, "symmetry": "B3u (∥ a)", "relative_intensity": 2, "raman_active": false, "kinetic_energy": "O 98%"}, {"frequency_cm-1": 535, "symmetry": "B2u (∥ b)", "relative_intensity": 0, "raman_active": false, "kinetic_energy": "O 97%"}, {"frequency_cm-1": 536, "symmetry": "Ag", "relative_intensity": null, "raman_active": true, "kinetic_energy": "O 96%", "motion": "stretches Nb–O"}, {"frequency_cm-1": 537, "symmetry": "B3u (∥ a)", "relative_intensity": 0, "raman_active": false, "kinetic_energy": "O 95%"}, {"frequency_cm-1": 540, "symmetry": "B3g", "relative_intensity": null, "raman_active": true, "kinetic_energy": "O 94%", "motion": "stretches Nb–O"}, {"frequency_cm-1": 542, "symmetry": "B1g", "relative_intensity": null, "raman_active": true, "kinetic_energy": "O 99%", "motion": "stretches Nb–O"}, {"frequency_cm-1": 544, "symmetry": "B1u (∥ c)", "relative_intensity": 8, "raman_active": false, "kinetic_energy": "O 97%", "motion": "stretches Nb–O"}, {"frequency_cm-1": 602, "symmetry": "B2u (∥ b)", "relative_intensity": 43, "raman_active": false, "kinetic_energy": "O 93%", "motion": "stretches Nb–O"}, {"frequency_cm-1": 613, "symmetry": "B2g", "relative_intensity": null, "raman_active": true, "kinetic_energy": "O 95%", "motion": "stretches Nb–O"}, {"frequency_cm-1": 614, "symmetry": "Au", "relative_intensity": null, "raman_active": false, "kinetic_energy": "O 94%", "motion": "stretches Nb–O"}, {"frequency_cm-1": 637, "symmetry": "B3u (∥ a)", "relative_intensity": 30, "raman_active": false, "kinetic_energy": "O 98%", "motion": "stretches Nb–O"}, {"frequency_cm-1": 637, "symmetry": "B1u (∥ c)", "relative_intensity": 10, "raman_active": false, "kinetic_energy": "O 93%", "motion": "stretches Nb–O"}, {"frequency_cm-1": 638, "symmetry": "Ag", "relative_intensity": null, "raman_active": true, "kinetic_energy": "O 98%", "motion": "stretches Nb–O"}, {"frequency_cm-1": 682, "symmetry": "B3g", "relative_intensity": null, "raman_active": true, "kinetic_energy": "O 95%", "motion": "stretches Nb–O"}, {"frequency_cm-1": 685, "symmetry": "B2g", "relative_intensity": null, "raman_active": true, "kinetic_energy": "O 93%", "motion": "stretches Nb–O"}, {"frequency_cm-1": 731, "symmetry": "B1g", "relative_intensity": null, "raman_active": true, "kinetic_energy": "O 86%", "motion": "stretches Nb–O"}, {"frequency_cm-1": 756, "symmetry": "Ag", "relative_intensity": null, "raman_active": true, "kinetic_energy": "O 99%", "motion": "stretches Nb–O"}, {"frequency_cm-1": 758, "symmetry": "B3u (∥ a)", "relative_intensity": 0, "raman_active": false, "kinetic_energy": "O 98%", "motion": "stretches Nb–O"}, {"frequency_cm-1": 872, "symmetry": "B1u (∥ c)", "relative_intensity": 1, "raman_active": false, "kinetic_energy": "O 100%", "motion": "stretches Nb–O"}, {"frequency_cm-1": 877, "symmetry": "B2g", "relative_intensity": null, "raman_active": true, "kinetic_energy": "O 99%", "motion": "stretches Nb–O"}]}, "ground_state": {"method": "r²SCAN", "program": "dft", "energy_above_hull_meV_per_atom": 6, "magnetic_order": "antiferromagnetic", "kind_of_order_is_decided_in_this_method": false}, "notes_on_the_results": {"notes": ["Those differ slightly, which adds to the error of any difference between the runs, and can by itself fail a check.", "The field's k-mesh was a little too coarse. So HSE06's response is corrected by half of the change that PBEsol shows from that mesh to a converged one, since HSE06's electronic permittivity changed by about that share in our tests. Uncorrected, the mean electronic permittivity is 4.21. In our tests HSE06's electronic permittivity was 5% below the measured one in MnO, and 7 to 25% below PBEsol+U's in four oxides.", "The Born charges, as means over directions and each element's atoms, are 4.07 for Gd, 6.85 for Nb and −2.72 for O. A line's dipole needn't follow from the mean Born charges, since their principal values run from −5.29 to −1.33 for O.", "The remaining notes are on the crystal's structure and ground state.", "The crystal lies 6 meV per atom above another structure of this formula, one from the Materials Project in space group C222_1.", "The magnetic order is undecided, since the lowest states are too close to rank with confidence.", "The gap depends on the order: in r²SCAN and on the same k-points, another state, with a net moment of 7.0 μB per formula unit, has a gap that is 0.12 eV narrower."]}, "run_times": {"this_property": ["r²SCAN finite-difference Γ-point phonons with their ground state (44 atoms, 3×3×3 k-mesh, spin-polarised): 78 min on 16 vCPUs (Intel Xeon).", "r²SCAN single point with Berry-phase polarisation, 37 runs (44 atoms, 3×3×3 k-mesh, spin-polarised): 45 s to 2.6 min each on 16 vCPUs (Intel Xeon), summing to 55 min.", "HSE06 single point (44 atoms, 4 k-points, spin-polarised): 53 s on 16 vCPUs (Intel Xeon).", "HSE06 DFPT permittivity and Born charges with their ground state (44 atoms, 4 k-points, spin-polarised): 50 min on 32 vCPUs (Intel Xeon).", "PBEsol single point, 2 runs (44 atoms, spin-polarised): 17 s (3×3×3 k-mesh) and 54 s (72 k-points) on 16 vCPUs.", "PBEsol single point with band energies, 2 runs (44 atoms, 72 k-points, spin-polarised): 68 s (bands at 14 k-points) and 84 s (bands at 56 k-points) on 16 vCPUs (Intel Xeon).", "PBEsol DFPT permittivity and Born charges with their ground state (44 atoms, 4 k-points, spin-polarised): 10 min on 16 vCPUs (Intel Xeon).", "PBEsol DFPT permittivity and Born charges with their ground state (44 atoms, 24 k-points, further k-points of its own for the field's response, spin-polarised): 6.8 min on 16 vCPUs (Intel Xeon).", "Together these used 68 vCPU-hours."]}}